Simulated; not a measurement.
{"material": "amorphous Hf₆₇Al₃₃ oxide", "nominal_atomic_percent": {"Al": 11.64, "Hf": 23.63, "O": 64.73}, "how_its_cells_were_made": "The learned potential PET-MAD-S 1.6 cooled 6 melts of about 102 atoms (starting temperature 4100 to 4400 K) at 90 to 98 K/ps, with its pressure corrected to DFT's, to 45% of their starting temperature, and then to 300 K in a few ps. VASP, in r²SCAN+rVV10 without spin, then relaxed each glass's atoms and volume at 0 K. Springs kept the hot anions from pairing. So fast a quench leaves more disorder than a real glass has, and the composition may really crystallise or unmix.", "cell": "Number 4 of 6. One cell's values scatter about the glass's.", "atoms_in_the_cell": {"Al": 12, "Hf": 24, "O": 66}, "structure": {"method": "A learned potential's quench, last relaxed in r²SCAN+rVV10 by our DFT code.", "cubic_cell_side_angstrom": 10.681, "positions_angstrom": {"Al": [[4.84, 8.26, 5.69], [2.25, 5.33, 3.84], [8.74, 4.01, 8.84], [4.06, 7.73, 2.59], [6.44, 9.18, 10.66], [5.82, 2.44, 10.65], [7.11, 6.27, 8.95], [5.26, 4.87, 2.01], [0.64, 4.5, 1.31], [8.22, 8.45, 6.26], [7.75, 3.43, 4.7], [3.59, 10.23, 0.48]], "Hf": [[5.98, 0.35, 5.97], [4.49, 6.97, 10.22], [8.91, 2.28, 1.68], [3.48, 5.79, 6.97], [10.07, 10.3, 3.27], [3.22, 9.37, 8.28], [10.31, 5.62, 6.16], [2.51, 0.57, 5.45], [6.84, 5.72, 6.07], [8.55, 5.95, 1.21], [1.14, 7.99, 1.81], [7.2, 8.56, 3.53], [0.38, 2.63, 4.15], [3.01, 3.66, 10.01], [0.76, 0.73, 0.18], [0.78, 2.88, 7.88], [8.51, 0.72, 8.95], [1.38, 8.08, 5.29], [1.08, 5.98, 9.16], [3.41, 2.26, 2.17], [4.59, 3.37, 4.85], [10.5, 8.95, 8.09], [6.1, 2.89, 7.79], [6.3, 0.6, 2.25]], "O": [[10.19, 4.92, 8.07], [1.02, 4.25, 3.1], [3.87, 4.39, 3.08], [9.47, 2.47, 8.16], [3.27, 7.45, 8.57], [7.28, 2.76, 9.52], [3.03, 4.72, 5.33], [9.0, 2.64, 3.81], [8.35, 5.42, 9.94], [0.42, 3.64, 5.9], [6.75, 2.37, 5.69], [0.21, 9.71, 1.31], [0.6, 4.36, 10.19], [10.06, 7.83, 6.31], [8.7, 9.7, 7.6], [7.63, 7.16, 4.92], [8.64, 4.73, 5.47], [2.49, 0.64, 1.44], [1.71, 2.12, 9.58], [0.86, 6.17, 4.71], [0.09, 1.52, 2.26], [7.39, 10.55, 10.33], [6.97, 5.08, 1.84], [0.32, 8.5, 3.53], [5.16, 7.99, 3.93], [4.79, 6.52, 1.51], [2.52, 2.13, 4.05], [4.7, 3.63, 0.79], [6.48, 9.07, 6.1], [10.46, 10.59, 9.19], [8.33, 0.32, 2.39], [4.72, 9.23, 9.96], [1.38, 6.42, 7.18], [7.83, 6.99, 7.48], [2.39, 4.32, 8.16], [1.56, 9.32, 7.09], [4.67, 2.61, 9.19], [4.82, 0.96, 0.74], [8.31, 7.71, 2.12], [6.01, 9.3, 1.71], [9.59, 1.64, 10.63], [6.69, 7.53, 10.17], [0.41, 0.63, 4.71], [6.75, 0.92, 7.75], [0.18, 7.7, 9.55], [4.22, 9.87, 6.59], [0.23, 6.32, 1.3], [6.29, 4.48, 4.37], [2.82, 5.74, 10.39], [2.53, 9.57, 4.46], [2.13, 3.39, 1.14], [5.27, 6.81, 6.64], [6.26, 10.51, 4.05], [3.21, 7.44, 5.74], [5.37, 5.64, 9.13], [2.55, 6.91, 3.03], [9.56, 4.18, 1.55], [1.63, 1.39, 7.0], [5.11, 2.03, 3.26], [2.35, 10.21, 9.84], [6.95, 2.32, 1.35], [3.16, 8.67, 1.35], [5.04, 4.26, 6.7], [4.32, 1.59, 5.92], [8.7, 9.49, 4.6], [7.37, 4.52, 7.75]]}}, "density": {"method": "The volume that VASP's r²SCAN+rVV10 gave after the learned potential's quench.", "known_error": "It was 4% from the measured density (root mean square) in 45 oxide glasses and dense films.", "g_per_cm3": 7.72}, "thermal_conductivity": {"method": "Calculated by the harmonic theory of Allen and Feldman, in r²SCAN+rVV10 without spin, by our plane-wave PAW DFT code. That relaxed the cell's atoms again at its volume, to 0.003 eV/Å, and found its force constants by perturbation theory, at 500 eV and Γ. They were interpolated to 4×4×4 wavevectors, with the long-ranged forces of the Born charges. A mode's diffusivity sums its couplings to the others by the heat flux, and we gave that sum's delta function a Gaussian's standard deviation of 1.2 meV, which is four spacings of the lower half of the modes. The modes have Bose–Einstein statistics, and the structure is frozen at every temperature. Anharmonicity, the long free paths of sound waves, any electrons' heat and a film's interfaces are left out.", "known_error": "It usually reads low, and it failed its check on films. For about 55 bulk oxide glasses at room temperature, it gave a median 0.8 of the measured value, and 0.65 to 1.1 for eight in ten. About a quarter of those were measured as diffusivities, which we multiplied by our own heat capacities. For 19 oxide and nitride films the median was 0.8 too, but that range was 0.5 to 1.6, and it predicted the changes between one laboratory's films no better than assuming none. In–Zn and In–Ga–Zn oxides read 0.45 to 0.75, and no oxide of Hf or Zr could be checked. Other temperatures are nearly unchecked, and the cold values can be much lower still, as Si₃N₄'s was at 100 K.", "at_300_k_w_per_m_k": 0.833, "along_x_y_and_z_at_300_k_w_per_m_k": [0.793, 0.875, 0.831], "by_temperature_w_per_m_k": {"100 K": 0.37, "150 K": 0.532, "200 K": 0.662, "250 K": 0.76, "300 K": 0.833, "400 K": 0.925, "500 K": 0.978, "600 K": 1.01}}, "dielectric_response": {"method": "Perturbation theory in r²SCAN+rVV10 by our DFT code, on a shifted 2×2×2 mesh, with the ions' part from the harmonic modes at Γ. One soft mode can dominate that part in a cell.", "known_error": "These weren't themselves checked against measurements. In 356 oxide cells both constants were a median 2% above those of a method in VASP, whose static constant erred by about 25% against measured oxides. That one was 1.6 to 1.8 times too high for five of nine films with much La or Zr, and only 0.4 to 0.6 of the four highest measured constants, those of Nb₂O₅, SrTa₂O₆, LaLuO₃ and a bismuth borate.", "electronic_dielectric_constant": 3.89, "static_dielectric_constant": 15.0, "mean_born_charges_e": {"Al": 3.03, "Hf": 4.79, "O": -2.29}}, "run_times": ["r²SCAN+rVV10 relaxation, perturbation theory with a field and Allen–Feldman sums in our DFT code (102 atoms): 759 s on 16 vCPUs (AMD EPYC)."]}